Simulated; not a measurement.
{"formula": "GeO2", "space_group": "P4_2/mnm", "property": "point defect", "of": {"defect": "O vacancy"}, "method": {"name": "HSE06 supercell at one k-point, with the atoms relaxed from where r²SCAN left them after a search in PBEsol, and corrected for its size, with r²SCAN's changes of energy in a larger supercell of 234 atoms", "program": "VASP 6.6.1, with our DFT code for the band gap and the permittivities, and pydefect 0.10.1 for the correction", "known_error": "Seven anion vacancies' levels were 0.5 eV from measured ones on average; those tests had no larger supercell and no relaxation in the hybrid."}, "notes": ["Charges from +2 to 0 were calculated, in a supercell of 96 atoms whose images lie 10.5 Å apart. There, at one mean-value k-point, away from Γ, VASP relaxed seven defect structures with PBEsol, and then, with r²SCAN, the best at each charge that the defect held. A relaxation stops, often at its first step in the second functional, once it is predicted to gain under 4 meV more in the first or 8 meV in the second, and that gain is counted. One that runs out of steps may have up to 50 meV left. The size correction (after Kumagai and Oba) uses a static permittivity of 10.4 to 14.1 by axis.", "The remaining notes are on the crystal's structure and ground state.", "The gap in r²SCAN is typically 20 to 30% too narrow, by our tests."], "caution": "Some of these results are doubtful; see the notes after them.", "values": {"host_band_gap_eV": 3.76, "stable_charges": [2, 0], "further_charges_may_be_stable": true, "transition_levels": [{"charges": "+2/0", "above_valence_band_eV": 2.56, "below_conduction_band_eV": 1.19}]}, "structure": {"cell": {"a": 4.411, "c": 2.87}, "sites": [["Ge", "2a", 0, 0, 0], ["O", "4f", 0.306, 0.306, 0]], "relaxed_in": "r²SCAN", "starting_structure": "a measured one from the Crystallography Open Database"}, "ground_state": {"method": "r²SCAN", "program": "our DFT code", "energy_above_hull_meV_per_atom": 0, "magnetic_order": "none"}, "notes_on_the_results": {"notes": ["VASP then relaxed the perfect cell and three of the defect's structures in HSE06, on the same lattice. The perfect cell's atoms hardly moved. The valence-band top is the perfect cell's highest level, moved by r²SCAN's step from its k-point to the true top. The gap of 3.76 eV is HSE06's by our DFT code on r²SCAN's structure, plus the 0.02 eV by which relaxing widened it at the cell's k-point.", "With r²SCAN, VASP also relaxed the states that are stable or nearly so in a larger supercell, of 234 atoms whose images lie 13.5 Å apart, and corrected them likewise. That changed their energies by −0.09 eV at +2, −0.06 eV at +1 and −0.07 eV at 0. HSE06 wasn't run in that cell, and its energies at those charges are given the same changes.", "As the Fermi level rises through the gap, the defect's charge goes from +2 to 0. (+2/0) lies 2.56 eV above the valence-band top and 1.19 eV below the conduction-band bottom. It takes more than one electron at once (negative U), and there the charge +1 lies 0.10 eV higher. No negative state was found to be stable in the gap.", "Counting from the valence-band top, the study from r²SCAN's energies, in HSE06's gap of 3.74 eV on r²SCAN's structure, has (+2/0) at 2.47 eV.", "At a charge of +2, its 3 nearest Ge (at first 1.88 to 1.91 Å away) move about 0.25 Å outwards. At a charge of 0, its 3 nearest Ge (at first 1.88 to 1.91 Å away) move by up to 0.1 Å outwards and 0.1 Å inwards.", "The defect's own relaxation in HSE06 gained 0.01 eV at +2, 0.00 eV at +1 and 0.01 eV at 0.", "The following capture's numbers are only for information, and aren't settled, since one of its two states isn't counted as stable. At a charge of 0 the defect can capture a hole from the valence-band top, which frees 2.46 eV. The atoms then move, by 2.6 amu^½ Å in mass-weighted distance, and give 1.45 eV to phonons, so the emission peaks at 1.01 eV. Of that relaxation, 0.36 eV is the correction for the cell's size, mostly for the ions' polarisation beyond it. The motion and its forces are only those within the cell. By the forces that set off that motion, the phonons' mean energy is 62 meV, and so the Huang–Rhys factor is 23. That makes the band 0.71 eV wide at half its height in the cold, and 0.77 eV at 300 K. The two states' parabolas cross 0.18 eV up, which is the classical barrier to capture without light. Any error in HSE06's gap passes into these energies. This capture is at the level (+1/0), 2.46 eV above the valence-band top and 1.30 eV below the conduction-band bottom. That isn't among the levels above, since the state at a charge of +1 misses being stable by 0.10 eV where it comes nearest. In that state, with one unpaired electron and 48% of the atoms' spin on two Ge and one O, its 3 nearest Ge (at first 1.88 to 1.91 Å away) move about 0.1 Å outwards.", "No run was made at a negative charge, since the search stops where PBEsol shows no level of the defect's own for more electrons, so such a state isn't ruled out.", "HSE06 often makes so wide a gap too narrow, by a few tenths of an eV or, in the widest, by over 2 eV, so levels may lie further from one edge or both than is given, and one just inside the true gap may be missed."]}, "run_times": {"this_property": ["Our DFT code, r²SCAN single point (6 atoms, 160 k-points): 4 s on 4 vCPUs (AMD EPYC).", "Our DFT code, HSE06 single point (6 atoms, 200 k-points): 10 s on 16 vCPUs (AMD EPYC).", "Our DFT code, r²SCAN single point with band energies (6 atoms, 490 k-points, bands at 4 k-points): 6 s on 4 vCPUs (AMD EPYC).", "Our DFT code, r²SCAN DFPT Γ-point phonons, permittivity and Born charges with their ground state (6 atoms, 250 k-points, 250-point k-mesh for the density and further k-points of its own for the field's response): 24 s on 4 vCPUs (AMD EPYC).", "pydefect, finite-size charge corrections, 12 runs: 2 to 3 s each on 4 vCPUs, summing to 27 s.", "Its runs, timed or not, include those on the perfect crystal, and the semilocal search for the defect's structures."]}}